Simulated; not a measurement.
{"material": "amorphous Ge₂₁S₆₅Te₁₄", "nominal_atomic_percent": {"Ge": 21.0, "S": 65.0, "Te": 14.0}, "how_its_cells_were_made": "A learned potential (a NEP) cooled 6 melts of about 100 atoms (starting temperature 1200 K) at 0.7 K/ps, under 0.3 GPa, and another, PET-MAD, annealed them. VASP, in r²SCAN+rVV10 without spin, then relaxed each glass's atoms and volume at 0 K. The melts were cooled under a load, which was chosen to bring six trial glasses near their measured densities. So fast a quench leaves more disorder than a real glass has, and the composition may really crystallise or unmix.", "cell": "Number 1 of 6. One cell's values scatter about the glass's.", "atoms_in_the_cell": {"Ge": 21, "S": 65, "Te": 14}, "structure": {"method": "A learned potential's quench, last relaxed in r²SCAN+rVV10 by our DFT code.", "cubic_cell_side_angstrom": 14.292, "positions_angstrom": {"Ge": [[13.26, 0.17, 6.85], [0.29, 8.41, 4.91], [6.18, 2.95, 1.62], [10.29, 12.63, 6.64], [7.03, 8.71, 8.22], [1.1, 6.4, 2.85], [1.91, 11.15, 11.02], [8.51, 5.58, 7.32], [13.09, 11.61, 4.73], [3.88, 5.38, 12.23], [0.62, 8.84, 8.41], [9.57, 10.7, 9.48], [1.49, 7.1, 13.86], [3.99, 5.51, 1.29], [5.91, 5.67, 9.51], [4.84, 12.03, 13.13], [4.65, 12.86, 10.09], [6.94, 11.22, 1.36], [7.2, 12.52, 7.95], [4.78, 0.84, 3.87], [12.95, 10.17, 10.83]], "S": [[11.04, 12.51, 4.54], [7.38, 11.32, 3.6], [7.53, 2.1, 3.24], [3.59, 4.01, 13.96], [14.08, 6.79, 8.42], [2.93, 5.18, 3.2], [4.11, 12.35, 5.53], [4.94, 13.96, 12.0], [0.13, 12.66, 6.22], [8.55, 11.69, 0.04], [2.12, 9.13, 10.07], [9.64, 4.48, 2.33], [1.82, 3.48, 5.93], [5.23, 10.7, 10.44], [8.15, 7.66, 6.57], [2.77, 5.19, 6.59], [14.13, 6.21, 4.68], [4.19, 1.99, 2.03], [1.81, 6.16, 11.88], [11.92, 10.74, 0.02], [12.63, 9.44, 5.18], [8.41, 12.57, 9.8], [6.42, 10.79, 12.14], [8.28, 13.55, 6.31], [5.55, 6.91, 12.43], [2.85, 11.04, 13.06], [11.61, 7.61, 1.76], [13.33, 0.59, 3.53], [11.45, 13.89, 8.05], [11.49, 6.29, 0.17], [6.6, 8.95, 1.35], [12.03, 3.29, 7.66], [14.17, 11.8, 11.69], [5.04, 8.63, 4.71], [7.1, 6.0, 11.39], [6.68, 4.4, 7.88], [1.72, 9.16, 6.48], [0.88, 1.2, 2.83], [6.83, 0.16, 3.31], [0.32, 5.72, 0.87], [5.57, 13.97, 8.39], [13.13, 10.14, 8.63], [14.19, 11.69, 2.79], [6.37, 10.57, 7.14], [1.31, 8.62, 2.92], [0.53, 2.39, 1.18], [10.88, 10.9, 11.25], [4.33, 4.28, 10.34], [13.82, 3.08, 8.56], [5.06, 12.37, 1.01], [12.79, 1.67, 5.2], [8.38, 8.89, 9.99], [0.23, 8.94, 13.58], [0.12, 1.05, 8.59], [6.12, 5.22, 1.92], [9.79, 5.64, 9.18], [3.19, 13.57, 4.12], [5.13, 7.63, 8.75], [13.25, 8.28, 12.09], [5.08, 2.04, 5.72], [2.49, 12.78, 9.6], [9.41, 4.46, 5.68], [10.12, 10.51, 7.34], [3.5, 7.58, 0.48], [6.87, 2.69, 13.82]], "Te": [[1.09, 1.29, 13.42], [12.96, 0.64, 12.23], [7.97, 0.52, 13.94], [10.08, 9.5, 0.99], [3.88, 10.47, 3.92], [10.24, 6.18, 3.98], [3.03, 1.66, 6.94], [11.43, 2.69, 13.1], [7.38, 8.92, 3.62], [1.92, 5.67, 8.77], [12.52, 12.63, 1.31], [10.25, 1.38, 0.89], [9.18, 5.64, 0.29], [10.18, 3.28, 9.26]]}}, "density": {"method": "The volume that VASP's r²SCAN+rVV10 gave after the learned potential's quench.", "known_error": "It was about 4% under the measured density in 32 chalcogenide glasses and films.", "g_per_cm3": 3.07}, "thermal_conductivity": {"method": "Calculated by the harmonic theory of Allen and Feldman, in r²SCAN+rVV10 without spin, by our plane-wave PAW DFT code. That relaxed the cell's atoms again at its volume, to 0.003 eV/Å, and found its force constants by perturbation theory, at 300 eV and Γ. They were interpolated to 4×4×4 wavevectors, with the long-ranged forces of the Born charges. A mode's diffusivity sums its couplings to the others by the heat flux, and we gave that sum's delta function a Gaussian's standard deviation of 0.56 meV, which is four spacings of the lower half of the modes. The modes have Bose–Einstein statistics, and the structure is frozen at every temperature. Anharmonicity, the long free paths of sound waves, any electrons' heat and a film's interfaces are left out.", "known_error": "It usually reads low, and it failed its check on changes. For about 35 chalcogenide glasses and films at room temperature, it gave a median of about 0.75 of the measured value, and 0.6 to 1.15 for eight in ten. Most bulk selenides read about 0.7, as did Ge₂Sb₂Te₅, the best-measured film, while one laboratory's films and two Te-rich glasses mostly read high. It followed the changes among bulk Ge–Ga–Se glasses, but among like tellurides it did worse than assuming none. Other temperatures are unchecked, and many such glasses soften or crystallise below 600 K.", "at_300_k_w_per_m_k": 0.166, "along_x_y_and_z_at_300_k_w_per_m_k": [0.185, 0.135, 0.179], "by_temperature_w_per_m_k": {"100 K": 0.136, "150 K": 0.151, "200 K": 0.159, "250 K": 0.164, "300 K": 0.166, "400 K": 0.17, "500 K": 0.171, "600 K": 0.172}}, "dielectric_response": {"method": "Perturbation theory in r²SCAN+rVV10 by our DFT code, on one shifted k-point, with the ions' part from the harmonic modes at Γ. One soft mode can dominate that part in a cell.", "known_error": "These weren't checked against measurements, and defect levels in a quenched cell's gap can inflate them. In 99 chalcogenide cells the electronic constant was a median 6% above that of a method in VASP, and the static one 9%.", "electronic_dielectric_constant": 5.39, "static_dielectric_constant": 7.48, "mean_born_charges_e": {"Ge": 2.57, "S": -0.99, "Te": 0.76}}, "run_times": ["r²SCAN+rVV10 relaxation, perturbation theory with a field and Allen–Feldman sums in our DFT code (100 atoms): 657 s on 16 vCPUs (AMD EPYC)."]}